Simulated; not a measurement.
{"formula": "LiCa2InGe2", "space_group": "Pnma", "property": "band gap", "method": {"name": "HSE06, without phonons or spin–orbit coupling, but for the values that name the coupling", "program": "dft"}, "notes": ["The change that spin–orbit coupling makes to the gap is from HSE06 made self-consistent with it."], "values": {"band_gap_eV": 0.32, "gap_type": "direct", "valence_top_at": "Γ", "conduction_bottom_at": "Γ", "least_direct_gap_eV": 0.32, "band_gap_with_spin_orbit_eV": 0.29, "least_direct_gap_with_spin_orbit_eV": 0.29}, "structure": {"cell": {"a": 7.234, "b": 4.423, "c": 16.834}, "sites": [["Li", "4c", 0.0132, 0.25, 0.0671], ["Ca", "4c", 0.0094, 0.25, 0.7797], ["Ca", "4c", 0.1571, 0.25, 0.5625], ["In", "4c", 0.1587, 0.25, 0.3464], ["Ge", "4c", 0.2289, 0.25, 0.9363], ["Ge", "4c", 0.2765, 0.25, 0.1861]], "relaxed_in": "r²SCAN", "starting_structure": "a measured one from the Crystallography Open Database"}, "ground_state": {"method": "r²SCAN", "program": "dft", "energy_above_hull_meV_per_atom": 0, "band_gap_eV": 0.2, "magnetic_order": "none"}, "notes_on_the_results": {"on_the_method": {"known_error": "In our tests on 27 semiconductors to which it gave under 1 eV, HSE06 missed the measured gap by 0.2 eV on average."}}, "run_times": {"this_property": ["HSE06 single point with band energies, 3 runs (24 atoms, 30 k-points): from 51 s (bands at 4 k-points) to 71 s (bands at 7 k-points) on 32 vCPUs (AMD EPYC), summing to 3.0 min.", "HSE06 single point with band energies, 3 runs (24 atoms, 8 k-points, bands at 5 k-points): 40 to 48 s each on 16 vCPUs (AMD EPYC), summing to 2.2 min.", "r²SCAN+SOC single point with band energies (24 atoms, 24 k-points, with a search for the band edges over many further k-points): 32 s on 16 vCPUs (AMD EPYC).", "HSE06+SOC single point (24 atoms, 8 k-points): 82 s on 32 vCPUs (AMD EPYC).", "HSE06+SOC single point with band energies, 2 runs (24 atoms, 8 k-points, bands at 5 k-points): 3.3 to 3.5 min each on 32 vCPUs (AMD EPYC).", "Together these used 6.7 vCPU-hours."]}}